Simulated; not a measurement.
{"fragment": "H2O", "formula": "H2O", "covered_by": "Cl*, 7 in the cell, or 7.0 a nm²", "face": "Rh(111)", "about": "Part of a network of reactions for the thermal atomic layer deposition of Rh on itself. The slab was cut from the crystal at rev-vdW-DF2's lattice (a = 3.811 Å), and is 6.6 Å thick, with its lowest 50% of atoms held. In rev-vdW-DF2's tests of this slab with Cl, CO and an adatom, a finer k-mesh than the energies' moved an energy of adsorption by up to 0.01 eV (0.6%), a wider cell (where the site was the same) by 0.04 eV (2.1%), and more held layers by 0.06 eV (3.0%), where the percentages are of those energies' mean size. The clean slab has no moment in rev-vdW-DF2, but r²SCAN+rVV10 has a magnetic state that is 3 meV an atom lower, which isn't used.", "method": "Plane-wave PAW DFT in our DFT code. rev-vdW-DF2 made the structures and vibrations, from starts that learned potentials proposed, and r²SCAN+rVV10, optB88-vdW and RPBE are single points on those structures. optB88-vdW is close kin to rev-vdW-DF2, so their agreement shows little. RPBE has no dispersion, so it binds large fragments too weakly, to the slab and to each other. A star marks what is adsorbed. Energies are electronic, with no zero-point energy unless they say so. PET-MAD ran with D3 dispersion. The slab is Rh64, with its lowest 32 atoms held, in a cell of 1.01 nm² by 22.5 Å, with a dipole correction. Its k-mesh is 2×2 shifted for structures and 3×3 shifted for energies, which are extrapolated from a Gaussian smearing of 0.2 eV. Each energy had a search for lower electronic states. rev-vdW-DF2's also tested for a magnet, and the other methods have spin only where it found one. In a bond or a structure the slab's atoms are marked (s) and the layer's (l), and z is from the slab's highest atom under the layer alone. Atoms count as bonded within 1.22 times the sum of their covalent radii plus 0.1 Å, and hollows of different stacking aren't told apart. Wavenumbers are with the slab held still, so by the reduced mass the stretch of a bond to one of its atoms is too low, by up to about half where that atom is much the lighter. The layer is held still too, so the stretch of a heavy atom's bond to one of its light atoms can be several times too low. The layer's copies are spectators, and whatever the equation names is added to them. Every structure has that same count, which stay whole on the slab but are arranged anew, and its energy is taken against the layer alone, as its own search arranged it, which needn't be the lowest way. What is added can squeeze the spectators into the rest of a small cell, which can cost more than on a wide face at this coverage. Only a metal atom that is added, bare or in a complex, may bond to spectators, and not if one of its ligands is their like. Any other bond to one counts as another species, and so as another step. Whether such a layer would form, or last at a process's temperature, isn't tested here.", "the_layer_alone_in_rev-vdW-DF2": {"copies_by_their_bonds": {"Cl to 2 Rh": 5, "Cl to 3 Rh": 2}}, "known_errors": ["Against 9 binding energies of H, O and small molecules on Ru, Rh and Ir, derived from measurements, the mean absolute error was 0.33 eV (29% of the mean size) in rev-vdW-DF2, 0.49 (43%) in r²SCAN+rVV10, 0.33 (29%) in optB88-vdW and 0.29 (25%) in RPBE. In rev-vdW-DF2, all of them were too strong. RPBE's error is mostly that of NH₃ and two alkanes, which it binds too weakly or not at all. In rev-vdW-DF2, 7 differences between them of over 0.2 eV (0.61 on average) were 25% off, and 100% had the right sign. So rev-vdW-DF2 missed our pass mark (0.2 eV and 25%, with differences under 50% off and 85% right in sign). Trends between faces are barely tested. No measured case had a halogen, a precursor or a large ligand, or was on Mo or a compound.", "That check is of clean faces. Among spectators only two values were checked, water's binding among O on Ru and CO's barrier to burning among O on Rh (with 0.44 of a layer, against the measured 0.5), and the mean absolute error was 0.18 eV (20% of the mean size) in rev-vdW-DF2, 0.33 (37%) in r²SCAN+rVV10, 0.18 (21%) in optB88-vdW and 0.27 (30%) in RPBE. These are too few for a pass.", "A lower arrangement may exist. A fragment that is no step's reactant has seldom had such a start.", "Of 161 random states and tops on covered faces, a search twice as long from another seed found one lower by over 0.1 eV for 29 (18%), by 1.12 eV at most, and only a higher one for 25. It found one for 1 of the 2 that had none.", "In 14 random cases with no spin in the narrower cells, VASP's r²SCAN+rVV10 gave the saddles' heights over their two ends within 0.008 eV of this program's on average (1.0% of their mean size), and 0.04 eV at worst."], "search": "The learned potential PET-MAD relaxed 72 starts, and then 32 changes to the lowest. Another learned potential relaxed the lowest again. DFT relaxed 3 of the proposed structures.", "reaction": "H2O(g) → H2O*", "its_energy_eV": {"covered": {"rev-vdW-DF2": -0.62, "r²SCAN+rVV10": -0.75, "optB88-vdW": -0.68, "RPBE": -0.08, "range": "0.67 eV, 126% of their mean size (0.13 eV without RPBE)", "signs": "agree"}, "clean": {"rev-vdW-DF2": -0.5, "r²SCAN+rVV10": -0.64, "optB88-vdW": -0.51, "RPBE": -0.08}}, "rise_from_the_clean_face_eV": {"rev-vdW-DF2": -0.12, "r²SCAN+rVV10": -0.11, "optB88-vdW": -0.17, "RPBE": 0.0, "range": "0.17 eV, of values near zero (0.06 eV without RPBE)", "signs": "too near zero to tell"}, "in_rev-vdW-DF2": {"bonded": "O to 1 Rh", "bonded_on_the_clean_face": "O to 1 Rh", "bonds_to_the_slab_Å": {"O1–Rh(s)": [2.14]}, "own_bonds_Å": {"O1–H2": 1.0, "O1–H3": 1.0}, "bader_charge_e": 0.08, "bader_charges_e": {"O1": -1.09, "H2": 0.59, "H3": 0.59}, "work_function_eV": {"the_layer_alone": 5.65, "with_it": 5.67}, "wavenumbers_cm-1": "189 259 330 480 785 860 1519 3136 3167", "to_the_nearest_spectators_Å": ["H2–Cl(l) 2.01", "H3–Cl(l) 2.03", "O1–Cl(l) 3.04"], "structure_Å": "O1 0.00 0.00 2.16; H2 0.48 0.83 2.46; H3 -0.95 0.07 2.46; Rh(s) -0.07 0.10 0.02; Cl(l) 1.61 2.48 2.33; Cl(l) -2.97 0.12 2.35; Cl(l) -0.01 -3.02 1.83"}, "run_times": ["a search for a fragment's layers with the learned potential PET-MAD (80 atoms): 1,320 s on 16 vCPUs (AMD EPYC).", "anneals by molecular dynamics, and relaxations with a learned potential, and not DFT (71 atoms): 82 s on one shared H100.", "relaxations with a learned potential, and not DFT, 2 runs (71 to 74 atoms): 2 s each on one shared H100.", "rev-vdW-DF2 relaxation of a slab in our DFT code, 7 runs (71 to 74 atoms): 32 to 220 s each on 16 vCPUs (AMD EPYC, Intel Xeon).", "rev-vdW-DF2 single point on a slab in our DFT code, with a search for lower electronic states, 3 runs (71 to 74 atoms): 17 to 624 s each on 16 vCPUs (AMD EPYC, Intel Xeon).", "a search for a fragment's poses with the learned potential PET-MAD (67 atoms): 63 s on 16 vCPUs (AMD EPYC).", "a search for a fragment's poses among spectators with the learned potential PET-MAD (74 atoms): 252 s on 16 vCPUs (Intel Xeon).", "r²SCAN+rVV10 single point on a slab in our DFT code, with a search for lower electronic states, 2 runs (71 to 74 atoms): 145 to 481 s each on 16 vCPUs (AMD EPYC, Intel Xeon).", "optB88-vdW single point on a slab in our DFT code, with a search for lower electronic states, 2 runs (71 to 74 atoms): 63 to 314 s each on 16 vCPUs (AMD EPYC, Intel Xeon).", "RPBE single point on a slab in our DFT code, with a search for lower electronic states, 2 runs (71 to 74 atoms): 42 to 44 s each on 16 vCPUs (AMD EPYC).", "rev-vdW-DF2 force constants of an adsorbate by finite differences in our DFT code (74 atoms): 855 s on 16 vCPUs (Intel Xeon)."]}